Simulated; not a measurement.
{"formula": "Bi3AsS3", "space_group": "P2_1/m", "property": "infrared spectrum", "method": {"name": "r²SCAN+rVV10, from the harmonic vibrations at Γ and the Born charges, with the response to a field in r²SCAN", "program": "dft", "known_error": "In our tests of r²SCAN on 200 measured infrared and Raman lines of 41 crystals, half of the frequencies were within 1.6% and nine in ten within 7%, soft ones worst, but no intensity was compared with a measurement."}, "notes": ["By symmetry, the optical modes are 14Ag + 7Bg, seen in Raman spectra alone; and 6Au + 12Bu, seen in infrared spectra alone.", "Only a few kinds of bond are examined in naming a mode's motion, so it may also stretch others.", "The lines are at their harmonic, transverse frequencies, and a negative one is imaginary. Stability away from Γ wasn't calculated. Intensities are areas, averaged over directions and for a mole of the formula as it's written. A relative one has the largest as 100, and is null where symmetry forbids the line. Brackets give the direction of the field that is absorbed. Only the main shares of the kinetic energy are given.", "The remaining notes are on the crystal's structure and ground state.", "Without spin–orbit coupling, the gap in r²SCAN+rVV10 of a compound of Pb, Bi or Po can be far wider than the real one, as it is in PbTe and Bi₂Te₃.", "With spin–orbit coupling a gap in r²SCAN+rVV10 is usually too narrow, so it needn't be nearer the real one than the gap without."], "caution": "Some of these results are doubtful; see the notes after them.", "values": {"infrared_active_lines": 18, "strongest_line_cm-1": null, "as_calculated_for_the_unstable_structure": {"strongest_line_cm-1": null, "its_intensity_km_per_mol": null, "total_intensity_km_per_mol": 10500, "highest_polar_longitudinal_frequency_cm-1": 301, "lines": [{"frequency_cm-1": -48, "symmetry": "Au (∥ b)", "relative_intensity": 100, "raman_active": false, "kinetic_energy": "S 36%, Bi 34%, As 30%", "motion": "stretches Bi–S"}, {"frequency_cm-1": -12, "symmetry": "Bg", "relative_intensity": null, "raman_active": true, "kinetic_energy": "Bi 91%"}, {"frequency_cm-1": 27, "symmetry": "Ag", "relative_intensity": null, "raman_active": true, "kinetic_energy": "Bi 90%"}, {"frequency_cm-1": 31, "symmetry": "Bg", "relative_intensity": null, "raman_active": true, "kinetic_energy": "Bi 85%"}, {"frequency_cm-1": 33, "symmetry": "Bu (⊥ b)", "relative_intensity": 0, "raman_active": false, "kinetic_energy": "Bi 90%"}, {"frequency_cm-1": 40, "symmetry": "Ag", "relative_intensity": null, "raman_active": true, "kinetic_energy": "Bi 91%"}, {"frequency_cm-1": 45, "symmetry": "Au (∥ b)", "relative_intensity": 10, "raman_active": false, "kinetic_energy": "Bi 84%"}, {"frequency_cm-1": 51, "symmetry": "Ag", "relative_intensity": null, "raman_active": true, "kinetic_energy": "Bi 81%, As 15%"}, {"frequency_cm-1": 52, "symmetry": "Bu (⊥ b)", "relative_intensity": 41, "raman_active": false, "kinetic_energy": "Bi 61%, S 23%, As 17%"}, {"frequency_cm-1": 60, "symmetry": "Bg", "relative_intensity": null, "raman_active": true, "kinetic_energy": "As 42%, S 32%, Bi 26%"}, {"frequency_cm-1": 66, "symmetry": "Ag", "relative_intensity": null, "raman_active": true, "kinetic_energy": "Bi 78%"}, {"frequency_cm-1": 70, "symmetry": "Bg", "relative_intensity": null, "raman_active": true, "kinetic_energy": "Bi 93%"}, {"frequency_cm-1": 72, "symmetry": "Au (∥ b)", "relative_intensity": 4, "raman_active": false, "kinetic_energy": "Bi 96%"}, {"frequency_cm-1": 73, "symmetry": "Ag", "relative_intensity": null, "raman_active": true, "kinetic_energy": "Bi 70%, S 17%"}, {"frequency_cm-1": 76, "symmetry": "Bu (⊥ b)", "relative_intensity": 1, "raman_active": false, "kinetic_energy": "Bi 78%"}, {"frequency_cm-1": 88, "symmetry": "Bu (⊥ b)", "relative_intensity": 21, "raman_active": false, "kinetic_energy": "Bi 46%, S 27%, As 27%"}, {"frequency_cm-1": 100, "symmetry": "Ag", "relative_intensity": null, "raman_active": true, "kinetic_energy": "Bi 47%, S 30%, As 23%"}, {"frequency_cm-1": 107, "symmetry": "Bu (⊥ b)", "relative_intensity": 6, "raman_active": false, "kinetic_energy": "Bi 71%, As 24%"}, {"frequency_cm-1": 111, "symmetry": "Ag", "relative_intensity": null, "raman_active": true, "kinetic_energy": "Bi 67%, S 28%"}, {"frequency_cm-1": 121, "symmetry": "Au (∥ b)", "relative_intensity": 3, "raman_active": false, "kinetic_energy": "S 90%", "motion": "stretches Bi–S"}, {"frequency_cm-1": 124, "symmetry": "Bg", "relative_intensity": null, "raman_active": true, "kinetic_energy": "S 93%", "motion": "stretches Bi–S"}, {"frequency_cm-1": 127, "symmetry": "Ag", "relative_intensity": null, "raman_active": true, "kinetic_energy": "S 61%, Bi 21%, As 19%"}, {"frequency_cm-1": 133, "symmetry": "Bu (⊥ b)", "relative_intensity": 9, "raman_active": false, "kinetic_energy": "As 50%, Bi 40%"}, {"frequency_cm-1": 136, "symmetry": "Ag", "relative_intensity": null, "raman_active": true, "kinetic_energy": "As 66%, Bi 19%"}, {"frequency_cm-1": 141, "symmetry": "Bu (⊥ b)", "relative_intensity": 5, "raman_active": false, "kinetic_energy": "S 78%, Bi 21%"}, {"frequency_cm-1": 170, "symmetry": "Bu (⊥ b)", "relative_intensity": 8, "raman_active": false, "kinetic_energy": "S 79%, Bi 18%", "motion": "stretches Bi–S"}, {"frequency_cm-1": 183, "symmetry": "Ag", "relative_intensity": null, "raman_active": true, "kinetic_energy": "S 80%, Bi 15%", "motion": "stretches Bi–S"}, {"frequency_cm-1": 188, "symmetry": "Au (∥ b)", "relative_intensity": 1, "raman_active": false, "kinetic_energy": "S 96%", "motion": "stretches Bi–S"}, {"frequency_cm-1": 195, "symmetry": "Au (∥ b)", "relative_intensity": 6, "raman_active": false, "kinetic_energy": "S 55%, As 43%", "motion": "stretches Bi–S"}, {"frequency_cm-1": 196, "symmetry": "Bg", "relative_intensity": null, "raman_active": true, "kinetic_energy": "S 95%", "motion": "stretches Bi–S"}, {"frequency_cm-1": 198, "symmetry": "Bg", "relative_intensity": null, "raman_active": true, "kinetic_energy": "S 59%, As 39%", "motion": "stretches Bi–S"}, {"frequency_cm-1": 208, "symmetry": "Bu (⊥ b)", "relative_intensity": 6, "raman_active": false, "kinetic_energy": "S 58%, As 39%", "motion": "stretches Bi–S"}, {"frequency_cm-1": 214, "symmetry": "Ag", "relative_intensity": null, "raman_active": true, "kinetic_energy": "S 63%, As 33%", "motion": "stretches Bi–S"}, {"frequency_cm-1": 222, "symmetry": "Ag", "relative_intensity": null, "raman_active": true, "kinetic_energy": "S 95%", "motion": "stretches Bi–S"}, {"frequency_cm-1": 228, "symmetry": "Bu (⊥ b)", "relative_intensity": 2, "raman_active": false, "kinetic_energy": "S 93%", "motion": "stretches Bi–S"}, {"frequency_cm-1": 260, "symmetry": "Bu (⊥ b)", "relative_intensity": 2, "raman_active": false, "kinetic_energy": "S 91%", "motion": "stretches Bi–S"}, {"frequency_cm-1": 269, "symmetry": "Bu (⊥ b)", "relative_intensity": 16, "raman_active": false, "kinetic_energy": "S 91%", "motion": "stretches Bi–S"}, {"frequency_cm-1": 286, "symmetry": "Ag", "relative_intensity": null, "raman_active": true, "kinetic_energy": "S 92%", "motion": "stretches Bi–S"}, {"frequency_cm-1": 305, "symmetry": "Ag", "relative_intensity": null, "raman_active": true, "kinetic_energy": "S 91%", "motion": "stretches Bi–S"}]}}, "structure": {"cell": {"a": 8.153, "b": 4.124, "c": 11.46, "beta": 100.09}, "sites": [["Bi", "2e", 0.093, 0.25, 0.3542], ["Bi", "2e", 0.6017, 0.25, 0.352], ["Bi", "2e", 0.7271, 0.25, 0.9003], ["As", "2e", 0.663, 0.25, 0.6447], ["S", "2e", 0.0447, 0.25, 0.1235], ["S", "2e", 0.1647, 0.25, 0.628], ["S", "2e", 0.5217, 0.25, 0.1249]], "relaxed_in": "r²SCAN+rVV10", "starting_structure": "a calculated one from the Alexandria database"}, "ground_state": {"method": "r²SCAN+rVV10", "program": "dft", "energy_above_hull_meV_per_atom": 66, "magnetic_order": "none"}, "notes_on_the_results": {"notes": ["The mode at 48i cm⁻¹ would give the strongest line if its frequency were real. No line or strength counts as a value, since the structure is unstable.", "The Born charges, as means over directions and each element's atoms, are 6.27 for Bi, −5.77 for As and −4.34 for S. A line's dipole needn't follow from the mean Born charges, since their principal values run from 3.53 to 9.99 for Bi, from −7.86 to −3.32 for As and from −9.95 to −1.81 for S.", "An imaginary frequency means that in r²SCAN+rVV10 the crystal would distort along that vibration. Moving the atoms along the vibration at 48i cm⁻¹ would lower the space group to P2_1.", "Spin–orbit coupling closes the gap in r²SCAN+rVV10, so these values, which leave it out, may be far off.", "The remaining notes are on the crystal's structure and ground state.", "The crystal's relaxation moved far from the starting structure."]}, "run_times": {"this_property": ["r²SCAN+rVV10 finite-difference Γ-point phonons with their ground state (14 atoms, 100 k-points): 7.2 min on 16 vCPUs (AMD EPYC).", "r²SCAN DFPT permittivity and Born charges with their ground state (14 atoms, 100 k-points, 384-point k-mesh for the density and further k-points of its own for the field's response): 3.4 min on 16 vCPUs (AMD EPYC).", "Together these used 2.8 vCPU-hours."]}}